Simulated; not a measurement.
{"formula": "Y2Ni2O7", "space_group": "Fd-3m", "property": "shifts of the vibrations at Γ with pressure", "method": {"name": "harmonic modes at Γ, from force constants by perturbation theory in r²SCAN+U, in cells with 2% less and more volume, with the shape and atoms relaxed", "program": "The DFT code, with our own scripts for the modes and their slopes", "known_error": "In our tests on 14 insulators without moments, half of 62 measured slopes, all under 10 cm⁻¹ per GPa, were met within 0.4, and nine in ten within 1.1."}, "notes": ["A Grüneisen parameter is −d ln ν/d ln V, and a slope is that times the frequency over the bulk modulus, both at zero pressure and 0 K.", "In our tests, two codes' Grüneisen parameters differed by up to 0.15 for lines above 170 cm⁻¹, and mostly by up to 0.4 for those from 90 to 150, and none under 90 was compared. For a line near 90 cm⁻¹ that pressure softens fast, they were −5.9 and −4.4.", "Polar modes are taken at their transverse frequencies.", "The remaining notes are on the crystal's structure and ground state.", "In a compound of low-spin Fe, Co or Ni without moments, the gap in r²SCAN+U can be too wide as well as too narrow."], "values": {"highest_mode_slope_cm-1_per_GPa": 5.4, "highest_mode_gruneisen_parameter": 1.76, "least_gruneisen_parameter_of_modes_from_50_cm-1": 0.39, "modes": [{"frequency_cm-1": 76, "symmetry": "T2u", "allowed_in": "neither Raman nor infrared", "gruneisen_parameter": 2.2, "slope_cm-1_per_GPa": 0.8, "kinetic_energy_and_motion": "Y 95%"}, {"frequency_cm-1": 139, "symmetry": "Eu", "allowed_in": "neither Raman nor infrared", "gruneisen_parameter": 1.1, "slope_cm-1_per_GPa": 0.8, "kinetic_energy_and_motion": "Y 86%"}, {"frequency_cm-1": 161, "symmetry": "T1u", "allowed_in": "infrared", "gruneisen_parameter": 1.9, "slope_cm-1_per_GPa": 1.5, "kinetic_energy_and_motion": "Y 46%, Ni 37%, O 17%"}, {"frequency_cm-1": 197, "symmetry": "T1u", "allowed_in": "infrared", "gruneisen_parameter": 0.39, "slope_cm-1_per_GPa": 0.4, "kinetic_energy_and_motion": "Y 85%"}, {"frequency_cm-1": 264, "symmetry": "T2u", "allowed_in": "neither Raman nor infrared", "gruneisen_parameter": 1.32, "slope_cm-1_per_GPa": 1.7, "kinetic_energy_and_motion": "Ni 70%, O 27%"}, {"frequency_cm-1": 284, "symmetry": "T1g", "allowed_in": "neither Raman nor infrared", "gruneisen_parameter": 1.19, "slope_cm-1_per_GPa": 1.6, "kinetic_energy_and_motion": "O 100%"}, {"frequency_cm-1": 295, "symmetry": "Eu", "allowed_in": "neither Raman nor infrared", "gruneisen_parameter": 1.48, "slope_cm-1_per_GPa": 2.1, "kinetic_energy_and_motion": "Ni 54%, O 32%"}, {"frequency_cm-1": 298, "symmetry": "T1u", "allowed_in": "infrared", "gruneisen_parameter": 1.74, "slope_cm-1_per_GPa": 2.5, "kinetic_energy_and_motion": "Ni 57%, O 37%"}, {"frequency_cm-1": 314, "symmetry": "A2u", "allowed_in": "neither Raman nor infrared", "gruneisen_parameter": 2.57, "slope_cm-1_per_GPa": 3.9, "kinetic_energy_and_motion": "Ni 72%, O 20%; stretches Ni–O"}, {"frequency_cm-1": 350, "symmetry": "T2g", "allowed_in": "Raman", "gruneisen_parameter": 1.3, "slope_cm-1_per_GPa": 2.2, "kinetic_energy_and_motion": "O 100%"}, {"frequency_cm-1": 368, "symmetry": "T2u", "allowed_in": "neither Raman nor infrared", "gruneisen_parameter": 1.14, "slope_cm-1_per_GPa": 2.0, "kinetic_energy_and_motion": "O 75%, Ni 23%"}, {"frequency_cm-1": 376, "symmetry": "T1u", "allowed_in": "infrared", "gruneisen_parameter": 0.95, "slope_cm-1_per_GPa": 1.7, "kinetic_energy_and_motion": "O 72%, Ni 27%"}, {"frequency_cm-1": 400, "symmetry": "A2u", "allowed_in": "neither Raman nor infrared", "gruneisen_parameter": 1.15, "slope_cm-1_per_GPa": 2.2, "kinetic_energy_and_motion": "Y 90%"}, {"frequency_cm-1": 426, "symmetry": "Eg", "allowed_in": "Raman", "gruneisen_parameter": 1.37, "slope_cm-1_per_GPa": 2.8, "kinetic_energy_and_motion": "O 100%"}, {"frequency_cm-1": 474, "symmetry": "T2g", "allowed_in": "Raman", "gruneisen_parameter": 1.32, "slope_cm-1_per_GPa": 3.0, "kinetic_energy_and_motion": "O 100%"}, {"frequency_cm-1": 503, "symmetry": "T1u", "allowed_in": "infrared", "gruneisen_parameter": 1.66, "slope_cm-1_per_GPa": 4.0, "kinetic_energy_and_motion": "O 79%"}, {"frequency_cm-1": 533, "symmetry": "A1g", "allowed_in": "Raman", "gruneisen_parameter": 1.18, "slope_cm-1_per_GPa": 3.0, "kinetic_energy_and_motion": "O 100%"}, {"frequency_cm-1": 550, "symmetry": "A2u", "allowed_in": "neither Raman nor infrared", "gruneisen_parameter": 0.8, "slope_cm-1_per_GPa": 2.1, "kinetic_energy_and_motion": "O 80%, Ni 19%"}, {"frequency_cm-1": 553, "symmetry": "T1g", "allowed_in": "neither Raman nor infrared", "gruneisen_parameter": 2.05, "slope_cm-1_per_GPa": 5.5, "kinetic_energy_and_motion": "O 100%; stretches Ni–O"}, {"frequency_cm-1": 555, "symmetry": "T1u", "allowed_in": "infrared", "gruneisen_parameter": 1.4, "slope_cm-1_per_GPa": 3.8, "kinetic_energy_and_motion": "O 87%"}, {"frequency_cm-1": 563, "symmetry": "Eu", "allowed_in": "neither Raman nor infrared", "gruneisen_parameter": 1.36, "slope_cm-1_per_GPa": 3.7, "kinetic_energy_and_motion": "O 63%, Ni 37%; stretches Ni–O"}, {"frequency_cm-1": 564, "symmetry": "T1u", "allowed_in": "infrared", "gruneisen_parameter": 2.0, "slope_cm-1_per_GPa": 5.4, "kinetic_energy_and_motion": "O 70%, Ni 30%; stretches Ni–O"}, {"frequency_cm-1": 595, "symmetry": "T2u", "allowed_in": "neither Raman nor infrared", "gruneisen_parameter": 2.04, "slope_cm-1_per_GPa": 5.9, "kinetic_energy_and_motion": "O 93%; stretches Ni–O"}, {"frequency_cm-1": 619, "symmetry": "T2g", "allowed_in": "Raman", "gruneisen_parameter": 1.29, "slope_cm-1_per_GPa": 3.9, "kinetic_energy_and_motion": "O 100%"}, {"frequency_cm-1": 632, "symmetry": "T2g", "allowed_in": "Raman", "gruneisen_parameter": 1.76, "slope_cm-1_per_GPa": 5.4, "kinetic_energy_and_motion": "O 100%; stretches Ni–O"}], "bulk_modulus_GPa": 207}, "structure": {"origin_choice": 2, "cell": {"a": 9.81}, "sites": [["Y", "16c", 0, 0, 0], ["Ni", "16d", 0.5, 0.5, 0.5], ["O", "8a", 0.125, 0.125, 0.125], ["O", "48f", 0.4217, 0.125, 0.125]], "relaxed_in": "r²SCAN+U (U = 2.4 eV on Ni)", "starting_structure": "a calculated one from the Alexandria database"}, "ground_state": {"method": "r²SCAN+U", "program": "dft", "energy_above_hull_meV_per_atom": 66, "magnetic_order": "none"}, "notes_on_the_results": {"notes": ["A separate calculation of its harmonic spectrum, by frozen waves, found no imaginary mode at its own wavevectors."]}, "run_times": {"this_property": ["r²SCAN+U relaxation in a fixed cell, 3 runs (22 atoms, 6×6×6 k-mesh): from 7 s (2 steps) to 12 s (3 steps) on 16 vCPUs (AMD EPYC), summing to 29 s.", "r²SCAN+U DFPT Γ-point phonons with their ground state, 3 runs (22 atoms, 5×5×5 k-mesh): 64 to 67 s each on 16 vCPUs (AMD EPYC), summing to 3.3 min.", "Together these used 60 vCPU-minutes."]}}